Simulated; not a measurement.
{"formula": "MgTi3Se6", "space_group": "P2_1/m", "property": "Bader charges", "method": {"name": "r²SCAN+rVV10, with Bader's analysis of the density", "program": "our DFT code", "known_error": "In our tests on over 100 crystals, our DFT code's and VASP's mean charges of an element differed by 0.01 e in the median, and by about 0.3 e at most, in perchlorates, where our DFT code's match a calculation with all the electrons."}, "notes": ["Sites are numbered by element in the order of the structure's list, and are given only where an element's atoms differ by 0.05 e or more.", "A Bader charge is not an oxidation state: in a salt it's usually smaller, and in an alloy it also counts how the atoms share the space.", "Our own script averages the atoms' charges, and gives any maximum of the density on a bond between two like atoms of a non-metal or metalloid to those atoms.", "Electrons between the atoms, as in an electride, count as an atom's unless the density has a maximum there.", "The remaining notes are on the crystal's structure and ground state.", "Without a U, r²SCAN+rVV10 can turn an insulating sulfide or selenide with moments into a metal, as r²SCAN did GaV₄S₈ in our tests, though most such metals had no gap in HSE06 either.", "r²SCAN+rVV10 can give a metal moments that are too large, or that the real one lacks, and can choose the wrong order."], "caution": "The crystal's structure or ground state is in some doubt; see the notes after the results.", "values": {"mean_charges_e": {"Mg": 1.68, "Ti": 1.62, "Se": -1.09}, "charges_of_unlike_sites_e": {"Ti1": 1.73, "Ti2": 1.55, "Ti3": 1.59, "Se1": -0.87, "Se2": -1.48, "Se3": -0.94, "Se4": -1.47, "Se5": -0.92, "Se6": -0.87}, "mean_basin_volumes_Å3": {"Mg": 5.6, "Ti": 10.3, "Se": 29.4}}, "structure": {"cell": {"a": 6.312, "b": 3.646, "c": 18.505, "beta": 90.7}, "sites": [["Mg", "2e", 0.2402, 0.25, 0.0011], ["Ti", "2e", 0.2499, 0.25, 0.4992], ["Ti", "2e", 0.2762, 0.25, 0.1809], ["Ti", "2e", 0.2793, 0.25, 0.8189], ["Se", "2e", 0.5819, 0.25, 0.4204], ["Se", "2e", 0.5839, 0.25, 0.0867], ["Se", "2e", 0.5879, 0.25, 0.7374], ["Se", "2e", 0.9147, 0.25, 0.9098], ["Se", "2e", 0.9166, 0.25, 0.2487], ["Se", "2e", 0.9208, 0.25, 0.5803]], "relaxed_in": "r²SCAN+rVV10", "starting_structure": "a calculated one from the Open Quantum Materials Database"}, "ground_state": {"method": "r²SCAN+rVV10", "program": "our DFT code", "energy_above_hull_meV_per_atom": 82, "magnetic_order": "ferromagnetic", "kind_of_order_is_decided_in_this_method": false}, "notes_on_the_results": {"notes": ["The remaining notes are on the crystal's structure and ground state.", "The crystal's relaxation began in space group P-3m1 with 10 atoms in the primitive cell, and didn't keep that symmetry.", "The magnetic order is undecided, since the lowest states are too close to rank with confidence."]}, "run_times": {"this_property": ["Our DFT code, r²SCAN+rVV10 single point with Bader charges (40 atoms, 192 k-points, spin-polarised): 20 min on 16 vCPUs (Intel Xeon)."]}}